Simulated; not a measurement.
{"formula": "Y6Rh2AsTe3", "space_group": "C2/m", "property": "plasma frequency and Fermi velocity", "method": {"name": "r²SCAN+rVV10", "program": "The DFT code and BoltzTraP2 26.3.1", "known_error": "In our tests on 28 metals, its plasma frequencies missed the measured ones by 13% in the median and were mostly too high, most of all in the magnets Fe and FeSn, at 1.7 and 2.6 times the measured."}, "notes": ["BoltzTraP2 interpolated the bands from 1459 irreducible k-points. The sums over the Fermi surface are at 300 K, without spin–orbit coupling. The plasma frequency is Drude's, unscreened. All electrons are taken to have one mean free path λ, which isn't calculated. Correlations that make electrons heavier are left out."], "structure": {"cell": {"a": 7.178, "b": 12.449, "c": 7.513, "beta": 108.86}, "sites": [["Y", "4i", 0.2716, 0, 0.7894], ["Y", "8j", 0.2406, 0.1713, 0.212], ["Rh", "4g", 0, 0.3329, 0], ["As", "2a", 0, 0, 0], ["Te", "2d", 0, 0.5, 0.5], ["Te", "4h", 0, 0.1635, 0.5]], "relaxed_in": "r²SCAN+rVV10", "starting_structure": "a calculated one from the Alexandria database"}, "values": {"plasma_frequency_eV": 2.34, "rms_fermi_velocity_1e5_m_per_s": 3.13, "resistivity_times_mean_free_path_1e-16_ohm_m2": 29.6, "lowest_plasma_frequency_eV": 2.21, "highest_plasma_frequency_eV": 2.57, "resistivity_times_mean_free_path_along_best_axis_1e-16_ohm_m2": 25.4, "resistivity_times_mean_free_path_along_worst_axis_1e-16_ohm_m2": 32.9}, "ground_state": {"method": "r²SCAN+rVV10", "program": "dft", "energy_above_hull_meV_per_atom": 89, "magnetic_order": "none"}, "notes_on_the_results": {"notes": ["The plasma frequency is 2.57 eV at 10° from [101], 2.23 along b and 2.21 at 7° from [10−1], with a root mean square of 2.34. On their own k-mesh, these sums have 0.57 states per eV and atom at the Fermi level.", "The resistivity times λ is 25.4 × 10⁻¹⁶ Ω m² at 2° from [101], 31.6 along [10−1] and 32.9 along b, with a harmonic mean of 29.6."]}, "run_times": {"this_property": ["r²SCAN+rVV10 single point with band energies, 7 runs (12 atoms, 160 k-points): from 7 s (bands at 77 k-points) to 72 s (bands at 205 k-points) on 16 vCPUs, summing to 3.5 min.", "BoltzTraP2, band interpolation and Boltzmann transport, 4 runs (12 atoms, 4 bands): from 3 s (77 irreducible k-points) to 11 s (1,459 irreducible k-points) on 4 vCPUs (AMD EPYC), summing to 21 s.", "Together these used 57 vCPU-minutes."]}}